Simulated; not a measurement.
{"series": "Ions by the loss of X from Ti(NH2)3X, in the gas", "what_changes": "the ligand X", "about": "These values are gathered from the members' own records, and the series may have further members that aren't given here. A pair of members is compared in the methods that have both. The methods disagree on it if two put it in opposite orders, each by more than any stated margin, and it's otherwise too close to tell if one is within that margin. Signs are counted likewise. A percentage is null where the mean size is within the margin. Agreement between methods doesn't show that they're right.", "quantities": [{"quantity": "the threshold at 0 K of dissociative attachment, with the electron on what is lost, in eV", "methods_and_checks": ["A threshold is the least energy that an electron has to bring for the parts at rest, with no barrier or resonance calculated, and a negative one means that the step gives out energy. Single points in PySCF, in a triple-zeta basis with diffuse functions (quadruple zeta for CCSD(T)), on ωB97X-D3(BJ) structures, with a shared spin–orbit shift and, unless the value is vertical, zero-point energy. A member may never have been made. Each ion has the lowest form that any start reached. Other isomers weren't searched for, and may lie lower. Thresholds of attachment aren't checked against measurements."], "members": [{"member": "e⁻ + TiCp(NH2)3 → Ti(NH2)3 + Cp⁻ (X = Cp)", "ωB97M-V": 1.37, "PBE0-D3(BJ)": 1.47, "r²SCAN-D4": 1.64, "B2GP-PLYP-D3(BJ)": 1.74}, {"member": "e⁻ + TiCl(NH2)3 → Ti(NH2)3 + Cl⁻ (X = Cl)", "ωB97M-V": 0.79, "PBE0-D3(BJ)": 0.95, "r²SCAN-D4": 1.16, "B2GP-PLYP-D3(BJ)": 1.12, "CCSD(T)": 1.11}, {"member": "e⁻ + Ti(NH2)4 → Ti(NH2)3 + NH2⁻ (X = NH2, amido)", "ωB97M-V": 2.85, "PBE0-D3(BJ)": 2.98, "r²SCAN-D4": 3.12, "B2GP-PLYP-D3(BJ)": 3.08, "CCSD(T)": 3.07}, {"member": "e⁻ + Ti(NH2)3(NMe2) → Ti(NH2)3 + NMe2⁻ (X = NMe2, dimethylamido)", "note": "ωB97M-V is 0.38 eV from CCSD(T) for this value, so the main value is unsure.", "ωB97M-V": 2.58, "PBE0-D3(BJ)": 2.67, "r²SCAN-D4": 2.79, "B2GP-PLYP-D3(BJ)": 2.92, "CCSD(T)": 2.96}], "agreement": {"margin": 0.05, "all methods": {"on_each_member's_sign": {"agree": 4, "disagree": 0}, "on_each_pair's_order": {"agree": 6, "disagree": 0}}, "PBE0-D3(BJ) against ωB97M-V": {"on_each_member's_sign": {"agree": 4, "disagree": 0}, "on_each_pair's_order": {"agree": 6, "disagree": 0}, "mean_difference": 0.12, "mean_absolute_difference_as_percent_of_the_mean_size": 6.3, "mean_absolute_difference_in_changes_between_members_as_percent_of_their_mean_size": 3.2}, "r²SCAN-D4 against ωB97M-V": {"on_each_member's_sign": {"agree": 4, "disagree": 0}, "on_each_pair's_order": {"agree": 6, "disagree": 0}, "mean_difference": 0.28, "mean_absolute_difference_as_percent_of_the_mean_size": 14.8, "mean_absolute_difference_in_changes_between_members_as_percent_of_their_mean_size": 6.5}, "B2GP-PLYP-D3(BJ) against ωB97M-V": {"on_each_member's_sign": {"agree": 4, "disagree": 0}, "on_each_pair's_order": {"agree": 6, "disagree": 0}, "mean_difference": 0.317, "mean_absolute_difference_as_percent_of_the_mean_size": 16.7, "mean_absolute_difference_in_changes_between_members_as_percent_of_their_mean_size": 5.8}, "CCSD(T) against ωB97M-V": {"on_each_member's_sign": {"agree": 3, "disagree": 0}, "on_each_pair's_order": {"agree": 3, "disagree": 0}, "mean_difference": 0.307, "mean_absolute_difference_as_percent_of_the_mean_size": 14.8, "mean_absolute_difference_in_changes_between_members_as_percent_of_their_mean_size": 7.8}}}, {"quantity": "the threshold at 0 K of dissociative ionisation, in eV", "methods_and_checks": ["A threshold is the least energy that an electron has to bring for the parts at rest, with no barrier or resonance calculated, and a negative one means that the step gives out energy. Single points in PySCF, in a triple-zeta basis with diffuse functions (quadruple zeta for CCSD(T)), on ωB97X-D3(BJ) structures, with a shared spin–orbit shift and, unless the value is vertical, zero-point energy. A member may never have been made. Each ion has the lowest form that any start reached. Other isomers weren't searched for, and may lie lower. The check that follows covers only the members that are marked as within it. On 16 measured thresholds of dissociative ionisation (of halomethanes, three hydrides and three carbonyls), ωB97M-V is off by a mean of 0.25 eV (2.1%), which passes the limit of 3% that was set beforehand, as do its trends."], "members": [{"member": "e⁻ + TiCp(NH2)3 → Ti(NH2)3⁺ + Cp + 2 e⁻ (X = Cp)", "ωB97M-V": 9.64, "PBE0-D3(BJ)": 9.57, "r²SCAN-D4": 9.51, "B2GP-PLYP-D3(BJ)": 9.84}, {"member": "e⁻ + TiCl(NH2)3 → Ti(NH2)3⁺ + Cl + 2 e⁻ (X = Cl)", "ωB97M-V": 10.87, "PBE0-D3(BJ)": 10.83, "r²SCAN-D4": 10.91, "B2GP-PLYP-D3(BJ)": 10.89, "CCSD(T)": 11.02}, {"member": "e⁻ + Ti(NH2)4 → Ti(NH2)3⁺ + NH2 + 2 e⁻ (X = NH2, amido)", "ωB97M-V": 10.01, "PBE0-D3(BJ)": 9.89, "r²SCAN-D4": 9.84, "B2GP-PLYP-D3(BJ)": 9.99, "CCSD(T)": 10.18}, {"member": "e⁻ + Ti(NH2)3(NMe2) → Ti(NH2)3⁺ + NMe2 + 2 e⁻ (X = NMe2, dimethylamido)", "ωB97M-V": 9.53, "PBE0-D3(BJ)": 9.44, "r²SCAN-D4": 9.37, "B2GP-PLYP-D3(BJ)": 9.64, "CCSD(T)": 9.86}], "agreement": {"margin": 0.05, "all methods": {"on_each_member's_sign": {"agree": 4, "disagree": 0}, "on_each_pair's_order": {"agree": 6, "disagree": 0}}, "PBE0-D3(BJ) against ωB97M-V": {"on_each_member's_sign": {"agree": 4, "disagree": 0}, "on_each_pair's_order": {"agree": 6, "disagree": 0}, "mean_difference": -0.08, "mean_absolute_difference_as_percent_of_the_mean_size": 0.8, "mean_absolute_difference_in_changes_between_members_as_percent_of_their_mean_size": 5.9}, "r²SCAN-D4 against ωB97M-V": {"on_each_member's_sign": {"agree": 4, "disagree": 0}, "on_each_pair's_order": {"agree": 6, "disagree": 0}, "mean_difference": -0.105, "mean_absolute_difference_as_percent_of_the_mean_size": 1.2, "mean_absolute_difference_in_changes_between_members_as_percent_of_their_mean_size": 15.0}, "B2GP-PLYP-D3(BJ) against ωB97M-V": {"on_each_member's_sign": {"agree": 4, "disagree": 0}, "on_each_pair's_order": {"agree": 6, "disagree": 0}, "mean_difference": 0.0775, "mean_absolute_difference_as_percent_of_the_mean_size": 0.9, "mean_absolute_difference_in_changes_between_members_as_percent_of_their_mean_size": 17.1}, "CCSD(T) against ωB97M-V": {"on_each_member's_sign": {"agree": 3, "disagree": 0}, "on_each_pair's_order": {"agree": 3, "disagree": 0}, "mean_difference": 0.217, "mean_absolute_difference_as_percent_of_the_mean_size": 2.1, "mean_absolute_difference_in_changes_between_members_as_percent_of_their_mean_size": 13.4}}}, {"quantity": "the threshold at 0 K of dissociative attachment, with the electron on what remains, in eV", "methods_and_checks": ["A threshold is the least energy that an electron has to bring for the parts at rest, with no barrier or resonance calculated, and a negative one means that the step gives out energy. Single points in PySCF, in a triple-zeta basis with diffuse functions (quadruple zeta for CCSD(T)), on ωB97X-D3(BJ) structures, with a shared spin–orbit shift and, unless the value is vertical, zero-point energy. A member may never have been made. Each ion has the lowest form that any start reached. Other isomers weren't searched for, and may lie lower. Thresholds of attachment aren't checked against measurements."], "members": [{"member": "e⁻ + TiCp(NH2)3 → Ti(NH2)3⁻ + Cp (X = Cp)", "note": "The methods disagree on the spin of Ti(NH2)3⁻: the triplet is lower in PBE0-D3(BJ) and B2GP-PLYP-D3(BJ), by up to 0.10 eV. The relaxed Ti(NH2)3⁻ is taken as the singlet in every method. In ωB97M-V, Ti(NH2)3⁻ is a mixture of spins (⟨S²⟩ is 0.34, against 0.00 for a pure singlet), and no energy is corrected for that.", "ωB97M-V": 3.29, "PBE0-D3(BJ)": 3.42, "r²SCAN-D4": 3.47, "B2GP-PLYP-D3(BJ)": 3.8}, {"member": "e⁻ + TiCl(NH2)3 → Ti(NH2)3⁻ + Cl (X = Cl)", "note": "The methods disagree on the spin of Ti(NH2)3⁻: the triplet is lower in PBE0-D3(BJ) and B2GP-PLYP-D3(BJ), by up to 0.10 eV. The relaxed Ti(NH2)3⁻ is taken as the singlet in every method. In ωB97M-V, Ti(NH2)3⁻ is a mixture of spins (⟨S²⟩ is 0.34, against 0.00 for a pure singlet), and no energy is corrected for that.", "ωB97M-V": 4.52, "PBE0-D3(BJ)": 4.68, "r²SCAN-D4": 4.87, "B2GP-PLYP-D3(BJ)": 4.85, "CCSD(T)": 4.69}, {"member": "e⁻ + Ti(NH2)4 → Ti(NH2)3⁻ + NH2 (X = NH2, amido)", "note": "The methods disagree on the spin of Ti(NH2)3⁻: the triplet is lower in PBE0-D3(BJ) and B2GP-PLYP-D3(BJ), by up to 0.10 eV. The relaxed Ti(NH2)3⁻ is taken as the singlet in every method. In ωB97M-V, Ti(NH2)3⁻ is a mixture of spins (⟨S²⟩ is 0.34, against 0.00 for a pure singlet), and no energy is corrected for that.", "ωB97M-V": 3.66, "PBE0-D3(BJ)": 3.73, "r²SCAN-D4": 3.8, "B2GP-PLYP-D3(BJ)": 3.95, "CCSD(T)": 3.86}, {"member": "e⁻ + Ti(NH2)3(NMe2) → Ti(NH2)3⁻ + NMe2 (X = NMe2, dimethylamido)", "note": "The methods disagree on the spin of Ti(NH2)3⁻: the triplet is lower in PBE0-D3(BJ) and B2GP-PLYP-D3(BJ), by up to 0.10 eV. The relaxed Ti(NH2)3⁻ is taken as the singlet in every method. ωB97M-V is 0.35 eV from CCSD(T) for this value, so the main value is unsure. Its own record has more doubts.", "ωB97M-V": 3.18, "PBE0-D3(BJ)": 3.28, "r²SCAN-D4": 3.33, "B2GP-PLYP-D3(BJ)": 3.6, "CCSD(T)": 3.53}], "agreement": {"margin": 0.05, "all methods": {"on_each_member's_sign": {"agree": 4, "disagree": 0}, "on_each_pair's_order": {"agree": 6, "disagree": 0}}, "PBE0-D3(BJ) against ωB97M-V": {"on_each_member's_sign": {"agree": 4, "disagree": 0}, "on_each_pair's_order": {"agree": 6, "disagree": 0}, "mean_difference": 0.115, "mean_absolute_difference_as_percent_of_the_mean_size": 3.1, "mean_absolute_difference_in_changes_between_members_as_percent_of_their_mean_size": 6.8}, "r²SCAN-D4 against ωB97M-V": {"on_each_member's_sign": {"agree": 4, "disagree": 0}, "on_each_pair's_order": {"agree": 6, "disagree": 0}, "mean_difference": 0.205, "mean_absolute_difference_as_percent_of_the_mean_size": 5.6, "mean_absolute_difference_in_changes_between_members_as_percent_of_their_mean_size": 15.0}, "B2GP-PLYP-D3(BJ) against ωB97M-V": {"on_each_member's_sign": {"agree": 4, "disagree": 0}, "on_each_pair's_order": {"agree": 6, "disagree": 0}, "mean_difference": 0.387, "mean_absolute_difference_as_percent_of_the_mean_size": 10.6, "mean_absolute_difference_in_changes_between_members_as_percent_of_their_mean_size": 17.1}, "CCSD(T) against ωB97M-V": {"on_each_member's_sign": {"agree": 3, "disagree": 0}, "on_each_pair's_order": {"agree": 3, "disagree": 0}, "mean_difference": 0.24, "mean_absolute_difference_as_percent_of_the_mean_size": 6.3, "mean_absolute_difference_in_changes_between_members_as_percent_of_their_mean_size": 13.4}}}]}